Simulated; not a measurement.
{"formula": "La3Zn2Al9", "space_group": "Immm", "property": "optical response and colour of a metal", "method": {"name": "r²SCAN", "program": "dft", "known_error": "In our tests on 21 metals, its reflectance near 633 nm missed the measured one by 4 percentage points in the median, but by 19 to 28 in copper, TiN and AuAl₂, and in an earlier test by 38 in VN."}, "notes": ["The spectrum is that of independent particles, without local fields or spin–orbit coupling. The free electrons' damping isn't calculated, but taken as 0.1 eV. The transitions between bands are smeared by 0.1 eV, and their lifetimes, which would smooth peaks and dips, are left out.", "A reflectance is a flat surface's at normal incidence, and the colour is that of its mirror reflection in daylight. They and ε are means over polarisations. The film is free-standing and has that mean ε, and the sunlight is AM1.5G. The sphere is far smaller than the wavelength, and a value for a range is a mean over photon energy.", "r²SCAN misplaces the f levels of La, so the transitions from or to them are unreliable.", "The lowest plasmon is taken as the first energy at which ε₁ rises through zero with an ε₂ under 2, or under 5 if that zero is sharp. The strongest peak of energy loss can lie far higher. Over 8 eV ε₁ often grazes zero, so the plasmon can be many eV wide, and another zero could have counted. Its energy hasn't been tested against measurement."], "values": {"unscreened_plasma_energy_of_free_electrons_eV": 3.63, "least_unscreened_plasma_energy_over_polarisations_eV": 3.43, "polarisation_of_plasmon_and_onset": "along c", "lowest_plasmon_eV": 13.56, "interband_onset_eV": null, "reflectance_percent": {"450 nm": 63, "550 nm": 62, "633 nm": 62, "650 nm": 62}, "permittivity_at_633_nm": {"ε1": -3.6, "ε2": 28}, "interband_ε2": {"0.5 eV": 88, "0.75 eV": 53, "1 eV": 47, "1.25 eV": 41, "1.5 eV": 33, "2 eV": 28, "3 eV": 17, "5 eV": 7.0}, "plasmonic_quality_−ε1/ε2_at_633_nm": 0.13, "colour_CIELAB": {"L*": 83, "a*": 1, "b*": -1, "C*": 1}, "sunlight_absorbed_by_an_opaque_piece_percent": 35, "daylight_through_a_10_nm_film_percent": 16, "width_of_hyperbolic_range_eV": 0.0, "absorption_of_a_small_sphere_in_water_um2_per_um3": {"400 to 700 nm": 11, "700 to 1350 nm": 3.9}, "mean_interband_ε2_from_800_to_2500_nm": 49}, "structure": {"cell": {"a": 4.415, "b": 10.195, "c": 12.873}, "sites": [["La", "2a", 0, 0, 0], ["La", "4i", 0, 0, 0.3167], ["Zn", "4h", 0, 0.2206, 0.5], ["Al", "2d", 0.5, 0, 0.5], ["Al", "8l", 0, 0.2756, 0.1328], ["Al", "8l", 0, 0.3675, 0.3364]], "relaxed_in": "r²SCAN", "starting_structure": "a calculated one from the Alexandria database"}, "ground_state": {"method": "r²SCAN", "program": "dft", "energy_above_hull_meV_per_atom": 58, "magnetic_order": "none"}, "notes_on_the_results": {"notes": ["The free electrons' plasma energy is 3.63 eV (3.4 along a, 3.5 along b and 3.9 along c). The plasmon is given for light polarised along c, where the crystal conducts best. With the transitions between bands, the lowest plasmon lies at 13.56 eV, where that polarisation's ε₁ rises through zero and ε₂, with the free electrons' part, is 0.20.", "For light polarised along c, the ε₂ of the transitions between bands is already over 1 at 0.3 eV, the lowest energy that is looked at, so no onset is given. A clear window, in which it stays under 1 just above the plasmon, is looked for only where the plasmon lies under 5 eV.", "At 633 nm, depending on the polarisation, it reflects 60% along a, 62% along b and 63% along c, a contrast of 2 points by the unrounded values.", "The absorption of a small sphere of it in water has no strong, clear peak between 0.5 and 5 eV, but rises to 73 μm² per μm³ by 5 eV. The sphere's plasmon needs ε₁ near −3.5 and a small ε₂.", "From 1.37 eV to 1.73 eV, ε₁ is negative for one polarisation and positive for another, and that is the widest of several such stretches. But to count as hyperbolic it has to be larger in size than ε₂ in both, and no such range is 0.05 eV wide. Within that stretch it comes nearest at 1.56 eV, where ε is 2.2 + 33i along a, −9.8 + 32i along b and −1.4 + 34i along c."]}, "run_times": {"this_property": ["r²SCAN single point with independent-particle optics (14 atoms, 288 k-points, 144-point k-mesh for the optics, 162 bands, k·p interpolation between the k-points): 52 s on 16 vCPUs (AMD EPYC)."]}}